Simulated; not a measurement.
{"series": "ZrO2 with 1 X on cation sites and 1 anion vacancy, in a cell of 32 formula units, as a (001) film at -1% strain", "what_changes": "the element X", "about": "These values are gathered from the members' own records, and the series may have further members that aren't given here. A pair of members is compared in the methods that have both. The methods disagree on it if two put it in opposite orders, each by more than any stated margin, and it's otherwise too close to tell if one is within that margin. Signs are counted likewise. A percentage is null where the mean size is within the margin. Agreement between methods doesn't show that they're right.", "quantities": [{"quantity": "the monoclinic (P2₁/c) phase's energy over that of the polar phase in the film's named orientation, in meV per formula unit", "methods_and_checks": ["DFT, from structures that the learned potential PET-MAD proposed. Each semilocal functional has its own relaxations, and any other method is a single point on those of r²SCAN+rVV10. A film is a bulk cell, strained from its own composition's stress-free polar phase. This phase takes its lowest orientation on that plane in r²SCAN+rVV10, while the polar one that it's set against isn't turned. The other methods mostly keep that orientation, which needn't be their lowest. The nearest checks against measurements follow, for r²SCAN+rVV10. The tetragonal phase's energy over the monoclinic's at 0 K, against the heats of that change in hot HfO2 and ZrO2: 28% too high on 2 values (mark 30%); the change is 98% off. This missed our marks. Whether the dopants with which one lab found a high remanent polarisation (Y, La, Sr, Ba, Nd, Sm and Er) favour polar over monoclinic HfO2, at 6.25%, more than those with a low one (Al, Ga, In, Mg, Co and Ni): 42 of 42 pairs go the right way. This met our marks. The order within either group wasn't tested. Which way HfO2's phases move with more Y, Sr, Ba, Mg or Ce, against experiment: 5 of 6 go the right way. This met our marks. The wrong one is Mg's."], "members": [{"member": "Sr", "r²SCAN+rVV10": -14.7, "r²SCAN": -28.6, "PBEsol": -30.3, "LDA": -17.1, "HSE06": -37.4}, {"member": "Mg", "r²SCAN+rVV10": -24.8, "r²SCAN": -39.0, "PBEsol": -40.9, "LDA": -27.8, "HSE06": -48.8}, {"member": "Ca", "r²SCAN+rVV10": -20.3, "r²SCAN": -34.4, "PBEsol": -36.2, "LDA": -23.1, "HSE06": -43.8}, {"member": "Ba", "r²SCAN+rVV10": -14.2, "r²SCAN": -27.2, "PBEsol": -29.0, "LDA": -16.4, "HSE06": -35.4}], "agreement": {"margin": 2.0, "all methods": {"on_each_member's_sign": {"agree": 4, "disagree": 0}, "on_each_pair's_order": {"agree": 5, "disagree": 0, "too_close_to_tell": 1}}, "r²SCAN against r²SCAN+rVV10": {"on_each_member's_sign": {"agree": 4, "disagree": 0}, "on_each_pair's_order": {"agree": 5, "disagree": 0, "too_close_to_tell": 1}, "mean_difference": -13.8, "mean_absolute_difference_as_percent_of_the_mean_size": 74.6, "mean_absolute_difference_in_changes_between_members_as_percent_of_their_mean_size": 10.2}, "PBEsol against r²SCAN+rVV10": {"on_each_member's_sign": {"agree": 4, "disagree": 0}, "on_each_pair's_order": {"agree": 5, "disagree": 0, "too_close_to_tell": 1}, "mean_difference": -15.6, "mean_absolute_difference_as_percent_of_the_mean_size": 84.3, "mean_absolute_difference_in_changes_between_members_as_percent_of_their_mean_size": 11.2}, "LDA against r²SCAN+rVV10": {"on_each_member's_sign": {"agree": 4, "disagree": 0}, "on_each_pair's_order": {"agree": 5, "disagree": 0, "too_close_to_tell": 1}, "mean_difference": -2.6, "mean_absolute_difference_as_percent_of_the_mean_size": 14.1, "mean_absolute_difference_in_changes_between_members_as_percent_of_their_mean_size": 7.5}, "HSE06 against r²SCAN+rVV10": {"on_each_member's_sign": {"agree": 4, "disagree": 0}, "on_each_pair's_order": {"agree": 5, "disagree": 0, "too_close_to_tell": 1}, "mean_difference": -22.8, "mean_absolute_difference_as_percent_of_the_mean_size": 123.5, "mean_absolute_difference_in_changes_between_members_as_percent_of_their_mean_size": 24.6}}}, {"quantity": "the tetragonal (P4₂/nmc) phase's energy over that of the polar phase in the film's named orientation, in meV per formula unit", "methods_and_checks": ["DFT, from structures that the learned potential PET-MAD proposed. Each semilocal functional has its own relaxations, and any other method is a single point on those of r²SCAN+rVV10. A film is a bulk cell, strained from its own composition's stress-free polar phase. This phase takes its lowest orientation on that plane in r²SCAN+rVV10, while the polar one that it's set against isn't turned. The other methods mostly keep that orientation, which needn't be their lowest. The nearest checks against measurements follow, for r²SCAN+rVV10. The tetragonal phase's energy over the monoclinic's at 0 K, against the heats of that change in hot HfO2 and ZrO2: 28% too high on 2 values (mark 30%); the change is 98% off. This missed our marks. Whether the dopants with which one lab found a high remanent polarisation (Y, La, Sr, Ba, Nd, Sm and Er) favour polar over monoclinic HfO2, at 6.25%, more than those with a low one (Al, Ga, In, Mg, Co and Ni): 42 of 42 pairs go the right way. This met our marks. The order within either group wasn't tested. Which way HfO2's phases move with more Y, Sr, Ba, Mg or Ce, against experiment: 5 of 6 go the right way. This met our marks. The wrong one is Mg's."], "members": [{"member": "Sr", "r²SCAN+rVV10": 20.5, "r²SCAN": 24.1, "PBEsol": 19.1, "LDA": 4.0, "HSE06": 24.1}, {"member": "Mg", "r²SCAN+rVV10": 15.2, "r²SCAN": 20.3, "PBEsol": 14.7, "LDA": -1.9, "HSE06": 21.1}, {"member": "Ca", "r²SCAN+rVV10": 13.9, "r²SCAN": 18.9, "PBEsol": 13.8, "LDA": -3.2, "HSE06": 20.0}, {"member": "Ba", "r²SCAN+rVV10": 31.3, "r²SCAN": 33.3, "PBEsol": 28.1, "LDA": 16.1, "HSE06": 31.7}], "agreement": {"margin": 2.0, "all methods": {"on_each_member's_sign": {"agree": 2, "disagree": 1, "too_close_to_tell": 1}, "on_each_pair's_order": {"agree": 5, "disagree": 0, "too_close_to_tell": 1}}, "r²SCAN against r²SCAN+rVV10": {"on_each_member's_sign": {"agree": 4, "disagree": 0}, "on_each_pair's_order": {"agree": 5, "disagree": 0, "too_close_to_tell": 1}, "mean_difference": 3.92, "mean_absolute_difference_as_percent_of_the_mean_size": 19.4, "mean_absolute_difference_in_changes_between_members_as_percent_of_their_mean_size": 18.6}, "PBEsol against r²SCAN+rVV10": {"on_each_member's_sign": {"agree": 4, "disagree": 0}, "on_each_pair's_order": {"agree": 5, "disagree": 0, "too_close_to_tell": 1}, "mean_difference": -1.3, "mean_absolute_difference_as_percent_of_the_mean_size": 6.4, "mean_absolute_difference_in_changes_between_members_as_percent_of_their_mean_size": 17.7}, "LDA against r²SCAN+rVV10": {"on_each_member's_sign": {"agree": 2, "disagree": 1, "too_close_to_tell": 1}, "on_each_pair's_order": {"agree": 5, "disagree": 0, "too_close_to_tell": 1}, "mean_difference": -16.5, "mean_absolute_difference_as_percent_of_the_mean_size": 81.5, "mean_absolute_difference_in_changes_between_members_as_percent_of_their_mean_size": 11.0}, "HSE06 against r²SCAN+rVV10": {"on_each_member's_sign": {"agree": 4, "disagree": 0}, "on_each_pair's_order": {"agree": 5, "disagree": 0, "too_close_to_tell": 1}, "mean_difference": 4.0, "mean_absolute_difference_as_percent_of_the_mean_size": 19.8, "mean_absolute_difference_in_changes_between_members_as_percent_of_their_mean_size": 33.7}}}, {"quantity": "the best-oriented polar phase's energy over that of the polar phase in the film's named orientation, in meV per formula unit", "methods_and_checks": ["DFT, from structures that the learned potential PET-MAD proposed. Each semilocal functional has its own relaxations, and any other method is a single point on those of r²SCAN+rVV10. A film is a bulk cell, strained from its own composition's stress-free polar phase. This phase takes its lowest orientation on that plane in r²SCAN+rVV10, while the polar one that it's set against isn't turned. The other methods mostly keep that orientation, which needn't be their lowest. The nearest checks against measurements follow, for r²SCAN+rVV10. The tetragonal phase's energy over the monoclinic's at 0 K, against the heats of that change in hot HfO2 and ZrO2: 28% too high on 2 values (mark 30%); the change is 98% off. This missed our marks. Whether the dopants with which one lab found a high remanent polarisation (Y, La, Sr, Ba, Nd, Sm and Er) favour polar over monoclinic HfO2, at 6.25%, more than those with a low one (Al, Ga, In, Mg, Co and Ni): 42 of 42 pairs go the right way. This met our marks. The order within either group wasn't tested. Which way HfO2's phases move with more Y, Sr, Ba, Mg or Ce, against experiment: 5 of 6 go the right way. This met our marks. The wrong one is Mg's."], "members": [{"member": "Sr", "r²SCAN+rVV10": 0.0, "r²SCAN": 0.0, "PBEsol": 0.0, "LDA": 0.0, "HSE06": 0.0}, {"member": "Mg", "r²SCAN+rVV10": 0.0, "r²SCAN": 0.0, "PBEsol": 0.0, "LDA": 0.0, "HSE06": 0.0}, {"member": "Ca", "r²SCAN+rVV10": 0.0, "r²SCAN": 0.0, "PBEsol": 0.0, "LDA": 0.0, "HSE06": 0.0}, {"member": "Ba", "r²SCAN+rVV10": 0.0, "r²SCAN": 0.0, "PBEsol": 0.0, "LDA": 0.0, "HSE06": 0.0}], "agreement": {"margin": 2.0, "all methods": {"on_each_member's_sign": {"agree": 0, "disagree": 0, "too_close_to_tell": 4}, "on_each_pair's_order": {"agree": 0, "disagree": 0, "too_close_to_tell": 6}}, "r²SCAN against r²SCAN+rVV10": {"on_each_member's_sign": {"agree": 0, "disagree": 0, "too_close_to_tell": 4}, "on_each_pair's_order": {"agree": 0, "disagree": 0, "too_close_to_tell": 6}, "mean_difference": 0.0, "mean_absolute_difference_as_percent_of_the_mean_size": null, "mean_absolute_difference_in_changes_between_members_as_percent_of_their_mean_size": null}, "PBEsol against r²SCAN+rVV10": {"on_each_member's_sign": {"agree": 0, "disagree": 0, "too_close_to_tell": 4}, "on_each_pair's_order": {"agree": 0, "disagree": 0, "too_close_to_tell": 6}, "mean_difference": 0.0, "mean_absolute_difference_as_percent_of_the_mean_size": null, "mean_absolute_difference_in_changes_between_members_as_percent_of_their_mean_size": null}, "LDA against r²SCAN+rVV10": {"on_each_member's_sign": {"agree": 0, "disagree": 0, "too_close_to_tell": 4}, "on_each_pair's_order": {"agree": 0, "disagree": 0, "too_close_to_tell": 6}, "mean_difference": 0.0, "mean_absolute_difference_as_percent_of_the_mean_size": null, "mean_absolute_difference_in_changes_between_members_as_percent_of_their_mean_size": null}, "HSE06 against r²SCAN+rVV10": {"on_each_member's_sign": {"agree": 0, "disagree": 0, "too_close_to_tell": 4}, "on_each_pair's_order": {"agree": 0, "disagree": 0, "too_close_to_tell": 6}, "mean_difference": 0.0, "mean_absolute_difference_as_percent_of_the_mean_size": null, "mean_absolute_difference_in_changes_between_members_as_percent_of_their_mean_size": null}}}, {"quantity": "the polar phase's gap, in eV", "methods_and_checks": ["DFT, from structures that the learned potential PET-MAD proposed. Each semilocal functional has its own relaxations, and any other method is a single point on those of r²SCAN+rVV10. A film is a bulk cell, strained from its own composition's stress-free polar phase. The gap counts a defect's level. The nearest checks against measurements follow. The HSE06 gap, against a film of Hf0.5Zr0.5O2: 6% too high on 1 value (mark 10%). This met our marks."], "members": [{"member": "Sr", "r²SCAN+rVV10": 4.01, "r²SCAN": 4.04, "PBEsol": 3.55, "LDA": 3.53, "HSE06": 5.12}, {"member": "Mg", "r²SCAN+rVV10": 4.02, "r²SCAN": 4.08, "PBEsol": 3.6, "LDA": 3.58, "HSE06": 5.16}, {"member": "Ca", "r²SCAN+rVV10": 3.91, "r²SCAN": 3.97, "PBEsol": 3.51, "LDA": 3.48, "HSE06": 5.04}, {"member": "Ba", "r²SCAN+rVV10": 4.26, "r²SCAN": 4.26, "PBEsol": 3.73, "LDA": 3.74, "HSE06": 5.34}], "agreement": {"margin": 0.03, "all methods": {"on_each_member's_sign": {"agree": 4, "disagree": 0}, "on_each_pair's_order": {"agree": 5, "disagree": 0, "too_close_to_tell": 1}}, "r²SCAN against r²SCAN+rVV10": {"on_each_member's_sign": {"agree": 4, "disagree": 0}, "on_each_pair's_order": {"agree": 5, "disagree": 0, "too_close_to_tell": 1}, "mean_difference": 0.0375, "mean_absolute_difference_as_percent_of_the_mean_size": 0.9, "mean_absolute_difference_in_changes_between_members_as_percent_of_their_mean_size": 19.8}, "PBEsol against r²SCAN+rVV10": {"on_each_member's_sign": {"agree": 4, "disagree": 0}, "on_each_pair's_order": {"agree": 5, "disagree": 0, "too_close_to_tell": 1}, "mean_difference": -0.452, "mean_absolute_difference_as_percent_of_the_mean_size": 11.2, "mean_absolute_difference_in_changes_between_members_as_percent_of_their_mean_size": 40.6}, "LDA against r²SCAN+rVV10": {"on_each_member's_sign": {"agree": 4, "disagree": 0}, "on_each_pair's_order": {"agree": 5, "disagree": 0, "too_close_to_tell": 1}, "mean_difference": -0.467, "mean_absolute_difference_as_percent_of_the_mean_size": 11.5, "mean_absolute_difference_in_changes_between_members_as_percent_of_their_mean_size": 29.2}, "HSE06 against r²SCAN+rVV10": {"on_each_member's_sign": {"agree": 4, "disagree": 0}, "on_each_pair's_order": {"agree": 5, "disagree": 0, "too_close_to_tell": 1}, "mean_difference": 1.12, "mean_absolute_difference_as_percent_of_the_mean_size": 27.5, "mean_absolute_difference_in_changes_between_members_as_percent_of_their_mean_size": 18.9}}}, {"quantity": "the barrier to uniform reversal by the tetragonal structure, in meV per formula unit", "methods_and_checks": ["DFT, from structures that the learned potential PET-MAD proposed. Each semilocal functional has its own relaxations, and any other method is a single point on those of r²SCAN+rVV10. A film is a bulk cell, strained from its own composition's stress-free polar phase. A barrier is its top over the starting state, so it leaves out the larger climb from any lower structure on the way. Barriers have no measured values. The nearest checks against measurements follow, for r²SCAN+rVV10. The steepest slope of a uniform reversal's energy against its polarisation, on the route where it's least, against the coercive fields along c of (111) HfO2 films with Ce, Y or Zr: 7.7 times as large on 5 values (mark 50%). This missed our marks. Films switch by nuclei and moving walls."], "members": [{"member": "Sr", "r²SCAN+rVV10": 41.0, "r²SCAN": 39.6, "PBEsol": 38.0, "LDA": 31.1, "HSE06": 37.0}, {"member": "Mg", "r²SCAN+rVV10": 32.8, "r²SCAN": 32.9, "PBEsol": 31.3, "LDA": 26.5, "HSE06": 31.6}, {"member": "Ca", "r²SCAN+rVV10": 33.8, "r²SCAN": 33.4, "PBEsol": 32.4, "LDA": 28.1, "HSE06": 31.9}, {"member": "Ba", "note": "No value, as the reversed state relaxed to a structure nearer to the tetragonal phase."}], "agreement": {"margin": 2.0, "all methods": {"on_each_member's_sign": {"agree": 3, "disagree": 0}, "on_each_pair's_order": {"agree": 2, "disagree": 0, "too_close_to_tell": 1}}, "r²SCAN against r²SCAN+rVV10": {"on_each_member's_sign": {"agree": 3, "disagree": 0}, "on_each_pair's_order": {"agree": 2, "disagree": 0, "too_close_to_tell": 1}, "mean_difference": -0.567, "mean_absolute_difference_as_percent_of_the_mean_size": 1.8, "mean_absolute_difference_in_changes_between_members_as_percent_of_their_mean_size": 18.3}, "PBEsol against r²SCAN+rVV10": {"on_each_member's_sign": {"agree": 3, "disagree": 0}, "on_each_pair's_order": {"agree": 2, "disagree": 0, "too_close_to_tell": 1}, "mean_difference": -1.97, "mean_absolute_difference_as_percent_of_the_mean_size": 5.5, "mean_absolute_difference_in_changes_between_members_as_percent_of_their_mean_size": 19.5}, "LDA against r²SCAN+rVV10": {"on_each_member's_sign": {"agree": 3, "disagree": 0}, "on_each_pair's_order": {"agree": 2, "disagree": 0, "too_close_to_tell": 1}, "mean_difference": -7.3, "mean_absolute_difference_as_percent_of_the_mean_size": 20.4, "mean_absolute_difference_in_changes_between_members_as_percent_of_their_mean_size": 51.2}, "HSE06 against r²SCAN+rVV10": {"on_each_member's_sign": {"agree": 3, "disagree": 0}, "on_each_pair's_order": {"agree": 2, "disagree": 0, "too_close_to_tell": 1}, "mean_difference": -2.37, "mean_absolute_difference_as_percent_of_the_mean_size": 6.6, "mean_absolute_difference_in_changes_between_members_as_percent_of_their_mean_size": 34.1}}}, {"quantity": "the barrier to uniform reversal across the cation planes, in meV per formula unit", "methods_and_checks": ["DFT, from structures that the learned potential PET-MAD proposed. Each semilocal functional has its own relaxations, and any other method is a single point on those of r²SCAN+rVV10. A film is a bulk cell, strained from its own composition's stress-free polar phase. A barrier is its top over the starting state, so it leaves out the larger climb from any lower structure on the way. Barriers have no measured values. The nearest checks against measurements follow, for r²SCAN+rVV10. The steepest slope of a uniform reversal's energy against its polarisation, on the route where it's least, against the coercive fields along c of (111) HfO2 films with Ce, Y or Zr: 7.7 times as large on 5 values (mark 50%). This missed our marks. Films switch by nuclei and moving walls."], "members": [{"member": "Sr", "r²SCAN+rVV10": 127.9, "r²SCAN": 137.6, "PBEsol": 132.9, "LDA": 134.1, "HSE06": 156.3}, {"member": "Mg", "r²SCAN+rVV10": 123.6, "r²SCAN": 132.8, "PBEsol": 128.7, "LDA": 129.6, "HSE06": 151.1}, {"member": "Ca", "r²SCAN+rVV10": 131.7, "r²SCAN": 141.5, "PBEsol": 136.5, "LDA": 137.9, "HSE06": 160.6}, {"member": "Ba", "r²SCAN+rVV10": 123.2, "r²SCAN": 132.8, "PBEsol": 125.8, "LDA": 124.2, "HSE06": 150.2}], "agreement": {"margin": 2.0, "all methods": {"on_each_member's_sign": {"agree": 4, "disagree": 0}, "on_each_pair's_order": {"agree": 5, "disagree": 0, "too_close_to_tell": 1}}, "r²SCAN against r²SCAN+rVV10": {"on_each_member's_sign": {"agree": 4, "disagree": 0}, "on_each_pair's_order": {"agree": 5, "disagree": 0, "too_close_to_tell": 1}, "mean_difference": 9.58, "mean_absolute_difference_as_percent_of_the_mean_size": 7.6, "mean_absolute_difference_in_changes_between_members_as_percent_of_their_mean_size": 6.4}, "PBEsol against r²SCAN+rVV10": {"on_each_member's_sign": {"agree": 4, "disagree": 0}, "on_each_pair's_order": {"agree": 5, "disagree": 0, "too_close_to_tell": 1}, "mean_difference": 4.38, "mean_absolute_difference_as_percent_of_the_mean_size": 3.5, "mean_absolute_difference_in_changes_between_members_as_percent_of_their_mean_size": 25.8}, "LDA against r²SCAN+rVV10": {"on_each_member's_sign": {"agree": 4, "disagree": 0}, "on_each_pair's_order": {"agree": 5, "disagree": 0, "too_close_to_tell": 1}, "mean_difference": 4.85, "mean_absolute_difference_as_percent_of_the_mean_size": 3.8, "mean_absolute_difference_in_changes_between_members_as_percent_of_their_mean_size": 53.0}, "HSE06 against r²SCAN+rVV10": {"on_each_member's_sign": {"agree": 4, "disagree": 0}, "on_each_pair's_order": {"agree": 5, "disagree": 0, "too_close_to_tell": 1}, "mean_difference": 27.9, "mean_absolute_difference_as_percent_of_the_mean_size": 22.1, "mean_absolute_difference_in_changes_between_members_as_percent_of_their_mean_size": 22.1}}}, {"quantity": "the barrier on the lowest free path found, in meV per formula unit", "methods_and_checks": ["DFT, from structures that the learned potential PET-MAD proposed. Each semilocal functional has its own relaxations, and any other method is a single point on those of r²SCAN+rVV10. A film is a bulk cell, strained from its own composition's stress-free polar phase. A barrier is its top over the starting state, so it leaves out the larger climb from any lower structure on the way. On a free path the rows of atoms needn't reverse in step, so its barrier depends on the cell's size. The main method is r²SCAN+rVV10. The other methods have only the saddle that is highest in the main one. Barriers have no measured values. The nearest checks against measurements follow, for r²SCAN+rVV10. The steepest slope of a uniform reversal's energy against its polarisation, on the route where it's least, against the coercive fields along c of (111) HfO2 films with Ce, Y or Zr: 7.7 times as large on 5 values (mark 50%). This missed our marks. Films switch by nuclei and moving walls."], "members": [{"member": "Sr", "r²SCAN+rVV10": 28.8, "r²SCAN": 28.4, "PBEsol": 25.9, "LDA": 29.9, "HSE06": 31.0}, {"member": "Mg", "note": "Its own record lists a doubt. In PET-MAD the free path passes through a structure 36 meV per formula unit below both polar states. The barrier that is given counts from the start, and the climb out of that structure is larger.", "r²SCAN+rVV10": 28.9, "r²SCAN": 29.9, "PBEsol": 28.2, "HSE06": 33.2}, {"member": "Ca", "r²SCAN+rVV10": 26.9, "r²SCAN": 27.8, "PBEsol": 26.0, "LDA": 19.5, "HSE06": 26.7}, {"member": "Ba", "note": "Not every route had a reversed state to search towards.", "r²SCAN+rVV10": 29.0, "r²SCAN": 29.8, "PBEsol": 27.9, "LDA": 30.0, "HSE06": 32.9}]}, {"quantity": "the polarisation that reverses by the tetragonal structure, in μC/cm²", "methods_and_checks": ["DFT, from structures that the learned potential PET-MAD proposed. Each semilocal functional has its own relaxations, and any other method is a single point on those of r²SCAN+rVV10. A film is a bulk cell, strained from its own composition's stress-free polar phase. The nearest checks against measurements follow, for r²SCAN+rVV10. The polarisation by the tetragonal route, against spontaneous ones inferred from Y-doped HfO2 films: 12% off on 3 values (mark 20%). This met our marks. That polarisation, against √3 times the remanent one of (111) HfO2 films with Ce, Y or Zr: 2.1 times as large on 5 values (mark 20%); the changes are 46% off; 2 of 2 go the right way. This missed our marks. A remanent value counts only the part of a film that is polar and switches."], "members": [{"member": "Sr", "r²SCAN+rVV10": 51.1, "r²SCAN": 49.6, "PBEsol": 51.7, "LDA": 50.8}, {"member": "Mg", "r²SCAN+rVV10": 52.5, "r²SCAN": 51.0, "PBEsol": 53.1, "LDA": 54.2}, {"member": "Ca", "r²SCAN+rVV10": 51.6, "r²SCAN": 50.1, "PBEsol": 52.2, "LDA": 53.2}, {"member": "Ba", "note": "No value, as the reversed state relaxed to a structure nearer to the tetragonal phase."}], "agreement": {"margin": 0.3, "all methods": {"on_each_member's_sign": {"agree": 3, "disagree": 0}, "on_each_pair's_order": {"agree": 3, "disagree": 0}}, "r²SCAN against r²SCAN+rVV10": {"on_each_member's_sign": {"agree": 3, "disagree": 0}, "on_each_pair's_order": {"agree": 3, "disagree": 0}, "mean_difference": -1.5, "mean_absolute_difference_as_percent_of_the_mean_size": 2.9, "mean_absolute_difference_in_changes_between_members_as_percent_of_their_mean_size": 0.0}, "PBEsol against r²SCAN+rVV10": {"on_each_member's_sign": {"agree": 3, "disagree": 0}, "on_each_pair's_order": {"agree": 3, "disagree": 0}, "mean_difference": 0.6, "mean_absolute_difference_as_percent_of_the_mean_size": 1.2, "mean_absolute_difference_in_changes_between_members_as_percent_of_their_mean_size": 0.0}, "LDA against r²SCAN+rVV10": {"on_each_member's_sign": {"agree": 3, "disagree": 0}, "on_each_pair's_order": {"agree": 3, "disagree": 0}, "mean_difference": 1.0, "mean_absolute_difference_as_percent_of_the_mean_size": 2.3, "mean_absolute_difference_in_changes_between_members_as_percent_of_their_mean_size": 142.9}}}, {"quantity": "the polarisation that reverses across the cation planes, in μC/cm²", "methods_and_checks": ["DFT, from structures that the learned potential PET-MAD proposed. Each semilocal functional has its own relaxations, and any other method is a single point on those of r²SCAN+rVV10. A film is a bulk cell, strained from its own composition's stress-free polar phase. The nearest checks against measurements follow, for r²SCAN+rVV10. The polarisation by the tetragonal route, against spontaneous ones inferred from Y-doped HfO2 films: 12% off on 3 values (mark 20%). This met our marks. That polarisation, against √3 times the remanent one of (111) HfO2 films with Ce, Y or Zr: 2.1 times as large on 5 values (mark 20%); the changes are 46% off; 2 of 2 go the right way. This missed our marks. A remanent value counts only the part of a film that is polar and switches."], "members": [{"member": "Sr", "r²SCAN+rVV10": 63.5, "r²SCAN": 64.6, "PBEsol": 63.8, "LDA": 64.3}, {"member": "Mg", "r²SCAN+rVV10": 64.7, "r²SCAN": 65.7, "PBEsol": 64.7, "LDA": 65.4}, {"member": "Ca", "r²SCAN+rVV10": 64.5, "r²SCAN": 65.5, "PBEsol": 64.6, "LDA": 65.4}, {"member": "Ba", "r²SCAN+rVV10": 62.0, "r²SCAN": 63.3, "PBEsol": 62.4, "LDA": 62.8}], "agreement": {"margin": 0.3, "all methods": {"on_each_member's_sign": {"agree": 4, "disagree": 0}, "on_each_pair's_order": {"agree": 5, "disagree": 0, "too_close_to_tell": 1}}, "r²SCAN against r²SCAN+rVV10": {"on_each_member's_sign": {"agree": 4, "disagree": 0}, "on_each_pair's_order": {"agree": 5, "disagree": 0, "too_close_to_tell": 1}, "mean_difference": 1.1, "mean_absolute_difference_as_percent_of_the_mean_size": 1.7, "mean_absolute_difference_in_changes_between_members_as_percent_of_their_mean_size": 11.0}, "PBEsol against r²SCAN+rVV10": {"on_each_member's_sign": {"agree": 4, "disagree": 0}, "on_each_pair's_order": {"agree": 5, "disagree": 0, "too_close_to_tell": 1}, "mean_difference": 0.2, "mean_absolute_difference_as_percent_of_the_mean_size": 0.3, "mean_absolute_difference_in_changes_between_members_as_percent_of_their_mean_size": 15.4}, "LDA against r²SCAN+rVV10": {"on_each_member's_sign": {"agree": 4, "disagree": 0}, "on_each_pair's_order": {"agree": 5, "disagree": 0, "too_close_to_tell": 1}, "mean_difference": 0.8, "mean_absolute_difference_as_percent_of_the_mean_size": 1.3, "mean_absolute_difference_in_changes_between_members_as_percent_of_their_mean_size": 6.6}}}]}